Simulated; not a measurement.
{"formula": "KNd(SO4)2·H2O", "space_group": "P2_1/c", "property": "electric field gradients and quadrupole couplings", "method": {"name": "r²SCAN", "program": "our DFT code", "known_error": "In our tests on 74 crystals, 83 quadrupole couplings of various elements lay typically 10% from the measured ones, and within 25% four times in five, though small ones can be far off."}, "notes": ["The gradients are for atoms at rest. Vzz is the tensor's principal value of largest size. A coupling is the size of eQVzz/h, for the isotope's tabulated quadrupole moment Q (Stone, IAEA, INDC(NDS)-0833, 2021). A site's number counts its element's sites in the structure's order.", "Our tests had no ²H. Where water or a CH₃, NH₃ or NH₄ group turns, a measured coupling is an average, and can be far smaller.", "Any hyperfine field from the 4f moments of Nd is left out.", "The remaining notes are on the crystal's structure and ground state.", "Nd is calculated as trivalent, with its 4f electrons held in the core, so their moment and levels are left out. Its PAW file is pslibrary's, regenerated with an added f projector that was set by agreement with VASP.", "The gap in r²SCAN is usually too narrow, but the 4f levels that are left out, above all Pr's and Tb's, can really lie inside a wide gap, and make the real one narrower still."], "caution": "Some of these results are doubtful; see the notes after them.", "structure": {"cell": {"a": 10.061, "b": 8.497, "c": 10.285, "beta": 118.18}, "sites": [["K", "4e", 0.2149, 0.1845, 0.1907], ["Nd", "4e", 0.2653, 0.6602, 0.0363], ["H", "4e", 0.2734, 0.5147, 0.4254], ["H", "4e", 0.4015, 0.4937, 0.5868], ["S", "4e", 0.0467, 0.6313, 0.1771], ["S", "4e", 0.4822, 0.687, 0.8923], ["O", "4e", 0.0483, 0.746, 0.0688], ["O", "4e", 0.0668, 0.7112, 0.3122], ["O", "4e", 0.0994, 0.049, 0.3868], ["O", "4e", 0.1743, 0.5211, 0.2113], ["O", "4e", 0.3027, 0.5412, 0.5278], ["O", "4e", 0.3329, 0.6082, 0.8333], ["O", "4e", 0.4036, 0.0831, 0.6128], ["O", "4e", 0.4671, 0.6742, 0.2983], ["O", "4e", 0.4755, 0.2634, 0.9555]], "relaxed_in": "r²SCAN", "starting_structure": "a calculated one from the Materials Project"}, "values": {"sites": {"K": {"Vzz_1e21_V_per_m2": -1.66, "asymmetry": 0.34, "Vzz_axis": "at 38° to its shortest bond (to O)", "isotope": "39K", "quadrupole_coupling_size_MHz": 2.42, "highest_NQR_line_MHz": 1.23}, "Nd": {"Vzz_1e21_V_per_m2": null}, "H1": {"Vzz_1e21_V_per_m2": 3.65, "asymmetry": 0.12, "isotope": "2H", "quadrupole_coupling_size_MHz": 0.252, "highest_NQR_line_MHz": 0.196}, "H2": {"Vzz_1e21_V_per_m2": 3.7, "asymmetry": 0.12, "isotope": "2H", "quadrupole_coupling_size_MHz": 0.256, "highest_NQR_line_MHz": 0.2}, "S1": {"Vzz_1e21_V_per_m2": 0.49, "asymmetry": 0.81, "isotope": "33S", "quadrupole_coupling_size_MHz": 0.826, "highest_NQR_line_MHz": 0.456}, "S2": {"Vzz_1e21_V_per_m2": -0.56, "asymmetry": 0.73, "isotope": "33S", "quadrupole_coupling_size_MHz": 0.946, "highest_NQR_line_MHz": 0.513}, "O1": {"Vzz_1e21_V_per_m2": 12.8, "asymmetry": 0.13, "isotope": "17O", "quadrupole_coupling_size_MHz": 7.93, "highest_NQR_line_MHz": 2.37}, "O2": {"Vzz_1e21_V_per_m2": 13.4, "asymmetry": 0.08, "isotope": "17O", "quadrupole_coupling_size_MHz": 8.32, "highest_NQR_line_MHz": 2.49}, "O3": {"Vzz_1e21_V_per_m2": 13.6, "asymmetry": 0.09, "isotope": "17O", "quadrupole_coupling_size_MHz": 8.43, "highest_NQR_line_MHz": 2.52}, "O4": {"Vzz_1e21_V_per_m2": 12.9, "asymmetry": 0.17, "isotope": "17O", "quadrupole_coupling_size_MHz": 7.98, "highest_NQR_line_MHz": 2.38}, "O5": {"Vzz_1e21_V_per_m2": -13.8, "asymmetry": 0.79, "isotope": "17O", "quadrupole_coupling_size_MHz": 8.56, "highest_NQR_line_MHz": 2.35}, "O6": {"Vzz_1e21_V_per_m2": 12.8, "asymmetry": 0.14, "isotope": "17O", "quadrupole_coupling_size_MHz": 7.91, "highest_NQR_line_MHz": 2.36}, "O7": {"Vzz_1e21_V_per_m2": 13.4, "asymmetry": 0.06, "isotope": "17O", "quadrupole_coupling_size_MHz": 8.28, "highest_NQR_line_MHz": 2.48}, "O8": {"Vzz_1e21_V_per_m2": 13.0, "asymmetry": 0.3, "isotope": "17O", "quadrupole_coupling_size_MHz": 8.07, "highest_NQR_line_MHz": 2.38}, "O9": {"Vzz_1e21_V_per_m2": 12.8, "asymmetry": 0.18, "isotope": "17O", "quadrupole_coupling_size_MHz": 7.91, "highest_NQR_line_MHz": 2.36}}}, "ground_state": {"method": "r²SCAN", "program": "our DFT code", "energy_above_hull_meV_per_atom": 2, "magnetic_order_without_4f_moments": "none"}, "notes_on_the_results": {"notes": ["In 10²¹ V/m², Vzz comes out as −7.99 (asymmetry 0.30) at Nd. That isn't given as a value, since the 4f electrons are frozen as a round shell, which leaves out their own gradient.", "Where the asymmetry is near 1, Vzz's sign and axis say little."]}, "run_times": {"this_property": ["Our DFT code, r²SCAN single point with electric field gradients (60 atoms, 60 k-points): 30 s on 16 vCPUs (AMD EPYC)."]}}